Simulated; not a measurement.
{"material": "amorphous La₃₀Si₂₈Al₂₇Mg₁₅ oxide", "family": "silicate glasses and oxynitrides", "design": {"base": "Al", "second": "Si", "second_percent": 28, "third": "Mg", "third_percent": 15, "fourth": "La", "fourth_percent": 30, "nitrogen": 0}, "nominal_atomic_percent": {"Al": 10.53, "La": 11.7, "Mg": 5.85, "O": 61.01, "Si": 10.92}, "method": "One cell of this glass, which learned potentials quenched from the melt and DFT then relaxed. One cell's values scatter about the glass's. Springs kept the hot anions from pairing. So fast a quench leaves more disorder than a real glass has, and the composition may really crystallise or unmix. VASP then calculated the cells in r²SCAN+rVV10 at one k-point, without spin. A cell counts as relaxed if no force is over 0.15 eV/Å. A learned potential proposes how the ions follow a strain or a field, and directions in which it slides are pinned. That can leave one cell's modulus a fifth too high. The moduli are Voigt's averages, an upper bound. Neighbours are counted within 1.32 times the cation's usual distance to its three nearest anions, and their means are over the cations. The mean bond length averages each kind of bond's median. The formation energy is from the elements' crystals and molecules, whose runs had their own cutoff and k-meshes, with no correction. The electrons' responses are plain r²SCAN's. The spectrum is of independent electrons on a finer mesh, with the empty bands raised by HSE06's shift. Tauc's line is fitted where α is 30,000 to 200,000 per cm, and no gap is given where it ends well below the cells' lowest transitions. The index is at 633 nm, from ε∞ in a finite field, with that spectrum's dispersion.", "check_against_measurements": {"summary": "Against measurements on dense films and bulk glasses of oxides and oxynitrides, this method's mean error, and its root-mean-square error in a change, were: density 1% low and 5% (45 cases); Young's modulus 18% low and 21% (29 cases); index 1% high and 3% (34 cases); dielectric constant κ 3% low and 37% (76 cases); Tauc gap 13% low and 23% (31 cases, and 1 with no value). Over amorphous materials of all sorts, they were 1% high and 2% for 50 bond lengths, and 1% high and 13% for 53 coordination numbers. No formation energy or thermal conductivity was compared.", "properties": {"density": {"bar": "met", "least_change_taken_as_resolved": "12%"}, "Young's modulus": {"bar": "missed, with an error in a change of 21% (23% among films), against a bar of 11% and 64% for predicting no change", "least_change_taken_as_resolved": "26%"}, "refractive index": {"bar": "missed, with an error in a change of 4.1% among films, against a bar of 3.5% and 19% for predicting no change", "least_change_taken_as_resolved": "7%"}, "dielectric constant κ": {"bar": "missed, with an error in a change of 37% (45% among films), against a bar of 15% and 90% for predicting no change", "least_change_taken_as_resolved": "57%"}, "Tauc gap": {"bar": "missed, with an error in a change of 23%, against a bar of 9% and 39% for predicting no change", "least_change_taken_as_resolved": "26%"}, "mean bond length": {"bar": "missed, with an error in a change of 2.7% among films, against a bar of 2% and 22% for predicting no change", "least_change_taken_as_resolved": "4%"}, "mean coordination number": {"bar": "missed, with an error in a change of 13% (15% among films), against a bar of 10% and 69% for predicting no change", "least_change_taken_as_resolved": "17%"}}}, "atoms_in_the_cell": {"Al": 11, "La": 11, "Mg": 6, "O": 61, "Si": 11}, "density_g_per_cm3": 3.969, "youngs_modulus_gpa": 90.911, "mean_coordination": 5.103, "mean_bond_length_angstrom": 2.065, "formation_energy_ev_per_atom": -3.293, "static_dielectric_constant": 10.735, "refractive_index": 1.735, "tauc_gap_ev": 6.322, "bulk_modulus_gpa": 69.482, "shear_modulus_gpa": 35.459, "electronic_dielectric_constant": 2.958, "hse06_gap_between_levels_at_gamma_ev": 5.518, "failures": [], "structure_from_the_learned_potential": {"cubic_cell_side_angstrom": 11.091, "positions_angstrom": {"Al": [[4.41, 5.269, 9.211], [0.882, 8.706, 8.727], [4.542, 9.779, 6.72], [6.071, 5.378, 1.92], [6.453, 5.708, 4.579], [9.052, 7.064, 9.727], [1.139, 0.8, 3.726], [9.4, 1.75, 1.887], [8.032, 7.492, 1.845], [6.625, 8.511, 8.248], [10.704, 3.781, 7.829]], "La": [[4.432, 9.875, 3.041], [7.907, 10.667, 10.979], [7.565, 3.309, 10.372], [9.96, 2.23, 4.973], [3.676, 10.206, 9.965], [0.028, 0.963, 9.877], [4.943, 2.292, 7.353], [3.274, 4.311, 3.467], [9.36, 9.381, 6.548], [2.517, 6.914, 0.656], [11.05, 7.008, 3.503]], "Mg": [[8.62, 4.469, 2.746], [6.493, 2.477, 3.831], [6.825, 11.089, 5.617], [2.623, 1.245, 1.208], [1.543, 11.015, 6.712], [4.069, 3.737, 0.295]], "O": [[6.42, 1.484, 0.306], [4.407, 0.031, 0.962], [2.104, 3.142, 0.417], [0.594, 10.387, 8.286], [2.088, 0.49, 10.62], [9.806, 5.115, 7.22], [8.874, 8.077, 0.186], [0.446, 7.988, 1.193], [6.175, 8.895, 9.991], [6.119, 1.864, 5.617], [2.223, 8.411, 9.774], [10.391, 10.188, 0.05], [9.456, 6.085, 1.73], [9.864, 3.654, 1.257], [7.21, 6.32, 3.08], [10.902, 1.488, 2.794], [8.039, 7.524, 8.445], [4.418, 8.405, 0.869], [0.617, 3.283, 6.486], [7.121, 9.729, 7.136], [5.096, 6.636, 5.125], [2.784, 9.483, 6.558], [9.212, 5.394, 10.288], [6.646, 6.846, 0.742], [8.973, 11.057, 8.821], [7.02, 9.139, 2.158], [5.16, 3.793, 9.754], [9.517, 7.224, 5.545], [1.757, 2.406, 4.365], [5.058, 8.094, 7.379], [7.089, 1.835, 8.472], [8.414, 2.547, 3.244], [5.75, 4.361, 3.65], [5.887, 0.817, 2.919], [7.13, 4.18, 1.298], [0.539, 5.3, 0.128], [2.888, 6.866, 6.449], [9.614, 2.433, 8.179], [9.77, 4.837, 4.487], [4.63, 10.989, 7.966], [4.365, 5.321, 1.458], [8.62, 0.838, 6.38], [3.293, 3.813, 5.854], [0.667, 8.042, 7.109], [0.343, 0.23, 5.207], [9.129, 1.566, 0.103], [4.816, 5.444, 7.548], [2.439, 0.113, 2.837], [9.277, 8.517, 2.783], [10.646, 7.938, 9.694], [1.871, 5.889, 2.733], [4.773, 6.74, 10.018], [0.6, 3.563, 9.268], [5.125, 10.139, 5.148], [1.551, 8.276, 4.572], [2.567, 1.544, 6.868], [4.265, 2.464, 1.717], [8.161, 10.111, 4.557], [7.579, 5.343, 5.815], [8.692, 0.035, 2.131], [2.759, 5.051, 9.93]], "Si": [[8.483, 1.24, 7.939], [2.077, 2.773, 5.944], [5.346, 1.26, 1.469], [1.938, 8.139, 6.102], [1.481, 4.172, 10.453], [9.172, 5.659, 5.815], [10.058, 5.086, 0.586], [5.551, 7.726, 11.01], [8.292, 9.822, 2.997], [10.487, 8.623, 0.184], [4.486, 6.702, 6.61]]}}, "structure_relaxed_by_dft": {"cubic_cell_side_angstrom": 11.084, "positions_angstrom": {"Al": [[4.402, 5.262, 9.206], [0.87, 8.682, 8.723], [4.541, 9.763, 6.718], [6.073, 5.378, 1.921], [6.453, 5.72, 4.58], [9.051, 7.041, 9.718], [1.119, 0.755, 3.725], [9.392, 1.762, 1.88], [8.03, 7.491, 1.839], [6.637, 8.505, 8.234], [10.699, 3.802, 7.839]], "La": [[4.44, 9.852, 3.03], [7.91, 10.664, 10.957], [7.559, 3.318, 10.364], [9.97, 2.244, 4.956], [3.664, 10.193, 9.946], [0.024, 0.96, 9.851], [4.926, 2.297, 7.357], [3.268, 4.298, 3.454], [9.383, 9.428, 6.527], [2.521, 6.903, 0.644], [11.05, 7.011, 3.494]], "Mg": [[8.615, 4.472, 2.758], [6.486, 2.472, 3.835], [6.812, 11.079, 5.608], [2.621, 1.238, 1.208], [1.542, 10.998, 6.714], [4.066, 3.736, 0.302]], "O": [[6.423, 1.468, 0.293], [4.4, 0.024, 0.95], [2.101, 3.147, 0.446], [0.568, 10.361, 8.27], [2.108, 0.542, 10.575], [9.82, 5.147, 7.225], [8.871, 8.064, 0.185], [0.456, 7.982, 1.192], [6.169, 8.892, 9.978], [6.092, 1.852, 5.614], [2.218, 8.406, 9.77], [10.39, 10.186, 0.044], [9.439, 6.082, 1.738], [9.878, 3.644, 1.294], [7.2, 6.34, 3.08], [10.885, 1.459, 2.792], [8.025, 7.498, 8.449], [4.418, 8.395, 0.871], [0.609, 3.302, 6.49], [7.136, 9.725, 7.123], [5.088, 6.635, 5.125], [2.783, 9.466, 6.584], [9.209, 5.373, 10.292], [6.648, 6.843, 0.736], [8.968, 11.068, 8.805], [7.014, 9.141, 2.143], [5.153, 3.783, 9.753], [9.523, 7.251, 5.533], [1.721, 2.367, 4.378], [5.067, 8.088, 7.373], [7.079, 1.855, 8.454], [8.408, 2.548, 3.253], [5.762, 4.366, 3.645], [5.892, 0.81, 2.916], [7.144, 4.185, 1.298], [0.538, 5.298, 0.149], [2.887, 6.85, 6.479], [9.606, 2.459, 8.176], [9.771, 4.851, 4.491], [4.637, 10.975, 7.965], [4.369, 5.319, 1.459], [8.614, 0.869, 6.361], [3.283, 3.806, 5.833], [0.657, 8.017, 7.11], [0.323, 0.185, 5.213], [9.133, 1.591, 0.09], [4.822, 5.427, 7.546], [2.432, 0.091, 2.833], [9.274, 8.528, 2.768], [10.642, 7.921, 9.695], [1.891, 5.888, 2.741], [4.762, 6.732, 10.014], [0.594, 3.552, 9.279], [5.118, 10.11, 5.142], [1.563, 8.257, 4.58], [2.541, 1.546, 6.888], [4.273, 2.458, 1.718], [8.162, 10.131, 4.539], [7.581, 5.366, 5.822], [8.673, 0.053, 2.104], [2.758, 5.038, 9.928]], "Si": [[8.48, 1.266, 7.925], [2.059, 2.77, 5.946], [5.349, 1.247, 1.462], [1.939, 8.12, 6.115], [1.474, 4.167, 10.464], [9.177, 5.685, 5.821], [10.049, 5.074, 0.604], [5.553, 7.721, 10.998], [8.285, 9.833, 2.978], [10.48, 8.616, 0.187], [4.487, 6.692, 6.615]]}}, "run_times": ["melt and quench on the learned potential PET-MAD-S 1.6 (with VASP's single points, to correct its pressure), 6 runs (97 to 100 atoms): 6,671 to 7,805 s each on 4 vCPUs (AMD EPYC).", "r²SCAN+rVV10 relaxation in VASP, 6 runs (97 to 100 atoms): 335 to 1,725 s each on 16 vCPUs (AMD EPYC, Intel Xeon).", "r²SCAN response to a field in VASP, 4 runs (100 atoms): 1,223 to 2,153 s each on 16 vCPUs (AMD EPYC, Intel Xeon).", "r²SCAN+rVV10 force constants in VASP, 4 runs (100 atoms): 841 to 1,372 s each on 16 vCPUs (AMD EPYC).", "r²SCAN+rVV10 elastic constants in VASP, 6 runs (97 to 100 atoms): 1,210 to 2,910 s each on 16 vCPUs (AMD EPYC, Intel Xeon).", "HSE06 levels in VASP, 4 runs (100 atoms): 226 to 365 s each on 16 vCPUs (AMD EPYC).", "r²SCAN optical spectrum in VASP, 4 runs (100 atoms): 567 to 1,029 s each on 16 vCPUs (AMD EPYC)."]}